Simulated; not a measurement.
{"formula": "CaY2As2", "space_group": "P4/mbm", "property": "plasma frequency and Fermi velocity", "method": {"name": "r²SCAN", "program": "The DFT code and BoltzTraP2 26.3.1", "known_error": "In our tests on 28 metals, its plasma frequencies missed the measured ones by 13% in the median and were mostly too high, most of all in the magnets Fe and FeSn, at 1.7 and 2.6 times the measured."}, "notes": ["BoltzTraP2 interpolated the bands from 236 irreducible k-points. The sums over the Fermi surface are at 300 K, without spin–orbit coupling. The plasma frequency is Drude's, unscreened. All electrons are taken to have one mean free path λ, which isn't calculated. Correlations that make electrons heavier are left out."], "caution": "Some of these results are doubtful; see the notes after them.", "values": {"plasma_frequency_eV": 1.43, "rms_fermi_velocity_1e5_m_per_s": 3.52, "resistivity_times_mean_free_path_1e-16_ohm_m2": 89.4, "lowest_plasma_frequency_eV": 1.13, "highest_plasma_frequency_eV": 1.56, "resistivity_times_mean_free_path_along_best_axis_1e-16_ohm_m2": 76.7, "resistivity_times_mean_free_path_along_worst_axis_1e-16_ohm_m2": 134}, "structure": {"cell": {"a": 7.847, "c": 3.98}, "sites": [["Ca", "2a", 0, 0, 0], ["Y", "4h", 0.1548, 0.6548, 0.5], ["As", "4g", 0.3488, 0.8488, 0]], "relaxed_in": "r²SCAN", "starting_structure": "a calculated one from the Alexandria database"}, "ground_state": {"method": "r²SCAN", "program": "dft", "energy_above_hull_meV_per_atom": 113, "magnetic_order": "none"}, "notes_on_the_results": {"notes": ["The plasma frequency is 1.56 eV in the ab plane and 1.13 along c, with a root mean square of 1.43. On their own k-mesh, these sums have 0.16 states per eV and atom at the Fermi level.", "The resistivity times λ is 76.7 × 10⁻¹⁶ Ω m² in the ab plane and 134 along c, with a harmonic mean of 89.4.", "In this method it has few carriers, whose number rests on a slight overlap of the bands, so these figures are only rough."]}, "run_times": {"this_property": ["r²SCAN single point with band energies (10 atoms, 180 k-points, bands at 42 k-points): 22 s on 4 vCPUs (Intel Xeon).", "r²SCAN single point with band energies, 4 runs (10 atoms, 180 k-points): from 10 s (bands at 236 k-points) to 20 s (bands at 320 k-points) on 16 vCPUs, summing to 56 s.", "BoltzTraP2, band interpolation and Boltzmann transport, 3 runs (10 atoms, 5 bands): from 2 s (236 irreducible k-points) to 3 s (96 irreducible k-points) on 4 vCPUs (AMD EPYC), summing to 8 s.", "Together these used 17 vCPU-minutes."]}}